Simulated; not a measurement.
{"formula": "Na6Ni3MnSb2O12", "space_group": "P2", "property": "effective masses", "method": {"name": "r²SCAN+U without spin–orbit coupling or phonons, as the bare bands' conductivity masses, averaged over each edge's carriers at 300 K", "program": "The DFT code and BoltzTraP2 26.3.1"}, "notes": ["A carrier's mass is the harmonic mean over directions.", "The distance to the next band is the least at one k-point, among the states within 0.1 eV of the edge.", "A density-of-states mass is that of one band with both spins which would hold as many carriers.", "The moments are held in their order, which a real crystal may have lost at 300 K. Another order, even of nearly the same energy, can halve or double a heavy mass.", "The calculated cell is nearly 2 copies of a smaller one. That folds the bands, so the next band can be the same one, brought from another wavevector.", "These masses can depend strongly on the U, and with the same U two codes differed by a quarter in one of our tests. Real carriers in such a crystal may hop as small polarons, which are left out.", "The remaining notes are on the crystal's structure and ground state.", "In our tests on oxides, the gap in r²SCAN with a U missed measured ones by 0.5 eV on average, and was about as often too wide as too narrow.", "r²SCAN+U can choose the wrong magnetic order, or give one to a crystal that really has none."], "caution": "Some of these results are doubtful; see the notes after them.", "structure": {"cell": {"a": 5.354, "b": 9.271, "c": 5.627, "beta": 108.5}, "sites": [["Na", "1a", 0, 0, 0], ["Na", "1a", 0, 0.3206, 0], ["Na", "1a", 0, 0.649, 0], ["Na", "1c", 0.5, 0.1487, 0], ["Na", "1c", 0.5, 0.4955, 0], ["Na", "1c", 0.5, 0.8271, 0], ["Ni", "1b", 0, 0.1576, 0.5], ["Ni", "1b", 0, 0.4888, 0.5], ["Ni", "1d", 0.5, 0.9911, 0.5], ["Mn", "1d", 0.5, 0.6575, 0.5], ["Sb", "1b", 0, 0.8269, 0.5], ["Sb", "1d", 0.5, 0.3208, 0.5], ["O", "2e", 0.2186, 0.6672, 0.709], ["O", "2e", 0.2286, 0.9843, 0.7039], ["O", "2e", 0.2423, 0.8295, 0.2919], ["O", "2e", 0.2514, 0.3231, 0.7035], ["O", "2e", 0.2694, 0.4759, 0.2916], ["O", "2e", 0.2734, 0.1634, 0.296]], "relaxed_in": "r²SCAN+U (U = 2.4 eV on Ni and 1.7 eV on Mn)", "starting_structure": "a calculated one from the Materials Project"}, "values": {"electron_mass_mₑ": 0.4, "electron_masses_by_direction_mₑ": {"at 5° from the normal to the ab plane": 0.43, "across that direction": 0.39}, "electron_density_of_states_mass_mₑ": 0.34, "effective_density_of_conduction_states_at_300_K_per_cm3": 5e+18, "distance_to_the_next_conduction_band_of_its_spin_eV": 1.02, "distance_to_the_conduction_bottom_of_the_other_spin_eV": 0.01, "hole_mass_mₑ": 11, "hole_masses_by_direction_mₑ": {"at 15° from the normal to the bc plane": 9.8, "along b": 9.8, "at 15° from c": 16}, "hole_density_of_states_mass_mₑ": 8.8, "effective_density_of_valence_states_at_300_K_per_cm3": 6.6e+20, "distance_to_the_next_valence_band_of_its_spin_eV": 0.0, "distance_to_the_valence_top_of_the_other_spin_eV": 1.2}, "ground_state": {"method": "r²SCAN+U", "program": "dft", "energy_above_hull_meV_per_atom": 4, "magnetic_order": "ferrimagnetic", "kind_of_order_is_decided_in_this_method": false}, "notes_on_the_results": {"notes": ["The remaining notes are on the crystal's structure and ground state.", "The magnetic order is undecided, since the lowest states are too close to rank with confidence."], "on_the_method": {"known_error": "We have no test on magnets or on bands as narrow as its holes', whose masses depend strongly on the functional and the U, and whose real carriers often hop as small polarons."}}, "run_times": {"this_property": ["r²SCAN+U single point with band energies, 6 runs (24 atoms, 144 k-points, spin-polarised): from 21 s (bands at 19 k-points) to 6.0 min (bands at 320 k-points) on 16 vCPUs, summing to 14 min.", "BoltzTraP2, band interpolation and Boltzmann transport (24 atoms, 4 bands, 473 irreducible k-points): 32 s on 4 vCPUs (AMD EPYC).", "Together these used 3.7 vCPU-hours."]}}